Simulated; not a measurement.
{"series": "Pairs of H in oxygen vacancies in amorphous In–Ga–Zn oxides with In:Ga = 3:1", "what_changes": "Zn's share of the cations, and the rate of cooling where the members' names differ in it", "about": "These values are gathered from the members' own records, and the series may have further members that aren't given here. A pair of members is compared in the methods that have both. The methods disagree on it if two put it in opposite orders, each by more than any stated margin, and it's otherwise too close to tell if one is within that margin. Signs are counted likewise. A percentage is null where the mean size is within the margin. Agreement between methods doesn't show that they're right.", "quantities": [{"quantity": "the share of sites that aren't at charge +2 with the Fermi level at the conduction edge, before any hop, in %", "methods_and_checks": ["Plane-wave PAW DFT, in periodic amorphous cells of about 72 metal atoms that a learned potential quenched and r²SCAN relaxed. r²SCAN found the structures, and the hybrids are single points there. DD-PBE0 has 1/ε∞ of exact exchange, and HISS is a double range-separated hybrid. \"HSE06, relaxed\" is no single point, but has each structure converged again in HSE06. At each charge DFT relaxed starting structures about the site, and for a full shell that stayed there a learned potential proposed more. The lowest form at the site was taken, which needn't be the lowest in the cell. Where hops were searched, it then settled, step by step, into any lower minimum that it reaches with its electrons kept, either over less than 0.2 eV or, if that minimum is no hop away, by a way no higher than its lowest hop. Values are for the settled form unless they say otherwise. At charge 0 only forms with both H on metals were searched, and others may lie lower. At +2, which was searched less widely, the pair is H₂, or one H on metal with a hydroxyl near it. A formation energy has the Fermi level at the conduction edge, counts O from ½O₂ and H from ½H₂ at rest, and has Kumagai and Oba's correction for a charge's images. A level (q/q′) is the Fermi level at which those charges tie. Levels are counted from the same method's conduction edge in the perfect cell, with its atoms at rest, so a negative one is in the gap and a positive one in the band. A site that traps nothing in r²SCAN counts as a donor in the hybrids too, in which no search was made. From each method's conduction edge, 29 levels lay on average 0.57 eV higher in r²SCAN than in the RPA with G₀W₀'s edge, and 0.40 higher in HSE06 (19 and 14% of G₀W₀'s gap). DD-PBE0's and HISS's differed from the RPA's by 2 and 5% of it (root mean squares), though their gaps are 17% wider. In a larger sample r²SCAN's offset from the RPA was about 60% greater in Ga₂O₃ than in In-rich films, and HSE06's 35% (from seven and eight levels), so both probably understate a fall in levels with Ga. Shallow forms may ionise in a larger cell, and are commonest in films with little Ga. We found no measured thermodynamic level or formation energy of this defect in an amorphous film, so those and their trends with composition are unchecked. HSE06's gap of amorphous InGaZnO₄ is 21% under measured ones, and DD-PBE0's and HISS's are 8 to 9% over."], "members": [{"member": "In:Ga:Zn = 3:1:0, cooled at 10 K/ps", "note": "Of 8 sites.", "r²SCAN": 0.0, "HSE06": 0.0, "DD-PBE0": 0.0, "HISS": 0.0}, {"member": "In:Ga:Zn = 3:1:1, cooled at 10 K/ps", "note": "Of 8 sites.", "r²SCAN": 0.0, "HSE06": 0.0, "DD-PBE0": 0.0, "HISS": 0.0}, {"member": "In:Ga:Zn = 3:1:2, cooled at 10 K/ps", "note": "Of 7 sites.", "r²SCAN": 0.0, "HSE06": 0.0, "DD-PBE0": 0.0, "HISS": 0.0}], "agreement": {"margin": 26.0, "all methods": {"on_each_member's_sign": {"agree": 0, "disagree": 0, "too_close_to_tell": 3}, "on_each_pair's_order": {"agree": 0, "disagree": 0, "too_close_to_tell": 3}}, "HSE06 against r²SCAN": {"on_each_member's_sign": {"agree": 0, "disagree": 0, "too_close_to_tell": 3}, "on_each_pair's_order": {"agree": 0, "disagree": 0, "too_close_to_tell": 3}, "mean_difference": 0.0, "mean_absolute_difference_as_percent_of_the_mean_size": null, "mean_absolute_difference_in_changes_between_members_as_percent_of_their_mean_size": null}, "DD-PBE0 against r²SCAN": {"on_each_member's_sign": {"agree": 0, "disagree": 0, "too_close_to_tell": 3}, "on_each_pair's_order": {"agree": 0, "disagree": 0, "too_close_to_tell": 3}, "mean_difference": 0.0, "mean_absolute_difference_as_percent_of_the_mean_size": null, "mean_absolute_difference_in_changes_between_members_as_percent_of_their_mean_size": null}, "HISS against r²SCAN": {"on_each_member's_sign": {"agree": 0, "disagree": 0, "too_close_to_tell": 3}, "on_each_pair's_order": {"agree": 0, "disagree": 0, "too_close_to_tell": 3}, "mean_difference": 0.0, "mean_absolute_difference_as_percent_of_the_mean_size": null, "mean_absolute_difference_in_changes_between_members_as_percent_of_their_mean_size": null}}}, {"quantity": "the mean over sites of the level (+2/0) from the conduction edge, in eV", "methods_and_checks": ["Plane-wave PAW DFT, in periodic amorphous cells of about 72 metal atoms that a learned potential quenched and r²SCAN relaxed. r²SCAN found the structures, and the hybrids are single points there. DD-PBE0 has 1/ε∞ of exact exchange, and HISS is a double range-separated hybrid. \"HSE06, relaxed\" is no single point, but has each structure converged again in HSE06. At each charge DFT relaxed starting structures about the site, and for a full shell that stayed there a learned potential proposed more. The lowest form at the site was taken, which needn't be the lowest in the cell. Where hops were searched, it then settled, step by step, into any lower minimum that it reaches with its electrons kept, either over less than 0.2 eV or, if that minimum is no hop away, by a way no higher than its lowest hop. Values are for the settled form unless they say otherwise. At charge 0 only forms with both H on metals were searched, and others may lie lower. At +2, which was searched less widely, the pair is H₂, or one H on metal with a hydroxyl near it. A formation energy has the Fermi level at the conduction edge, counts O from ½O₂ and H from ½H₂ at rest, and has Kumagai and Oba's correction for a charge's images. A level (q/q′) is the Fermi level at which those charges tie. Levels are counted from the same method's conduction edge in the perfect cell, with its atoms at rest, so a negative one is in the gap and a positive one in the band. A site that has no such form, as one that traps nothing, has no value. Two sites of a cell that give the same values, as where they lead to one form, count once. The methods share their sites, so they can agree on a difference that is only the sites' scatter, and the margin is only about one standard error of a difference. From each method's conduction edge, 29 levels lay on average 0.57 eV higher in r²SCAN than in the RPA with G₀W₀'s edge, and 0.40 higher in HSE06 (19 and 14% of G₀W₀'s gap). DD-PBE0's and HISS's differed from the RPA's by 2 and 5% of it (root mean squares), though their gaps are 17% wider. In a larger sample r²SCAN's offset from the RPA was about 60% greater in Ga₂O₃ than in In-rich films, and HSE06's 35% (from seven and eight levels), so both probably understate a fall in levels with Ga. Shallow forms may ionise in a larger cell, and are commonest in films with little Ga. We found no measured thermodynamic level or formation energy of this defect in an amorphous film, so those and their trends with composition are unchecked. HSE06's gap of amorphous InGaZnO₄ is 21% under measured ones, and DD-PBE0's and HISS's are 8 to 9% over."], "members": [{"member": "In:Ga:Zn = 3:1:0, cooled at 10 K/ps", "note": "Over 8 of 8 sites, with a standard error of about 0.06.", "r²SCAN": 1.1, "HSE06": 0.98, "DD-PBE0": 0.66, "HISS": 0.61, "HSE06, relaxed": 0.95}, {"member": "In:Ga:Zn = 3:1:1, cooled at 10 K/ps", "note": "Over 7 of 8 sites, with a standard error of about 0.11.", "r²SCAN": 1.0, "HSE06": 0.87, "DD-PBE0": 0.52, "HISS": 0.5, "HSE06, relaxed": 0.83}, {"member": "In:Ga:Zn = 3:1:2, cooled at 10 K/ps", "note": "Over 7 of 7 sites, with a standard error of about 0.07.", "r²SCAN": 0.99, "HSE06": 0.88, "DD-PBE0": 0.55, "HISS": 0.58, "HSE06, relaxed": 0.84}], "agreement": {"margin": 0.15, "all methods": {"on_each_member's_sign": {"agree": 3, "disagree": 0}, "on_each_pair's_order": {"agree": 0, "disagree": 0, "too_close_to_tell": 3}}, "HSE06 against r²SCAN": {"on_each_member's_sign": {"agree": 3, "disagree": 0}, "on_each_pair's_order": {"agree": 0, "disagree": 0, "too_close_to_tell": 3}, "mean_difference": -0.12, "mean_absolute_difference_as_percent_of_the_mean_size": 11.7, "mean_absolute_difference_in_changes_between_members_as_percent_of_their_mean_size": null}, "DD-PBE0 against r²SCAN": {"on_each_member's_sign": {"agree": 3, "disagree": 0}, "on_each_pair's_order": {"agree": 0, "disagree": 0, "too_close_to_tell": 3}, "mean_difference": -0.453, "mean_absolute_difference_as_percent_of_the_mean_size": 44.0, "mean_absolute_difference_in_changes_between_members_as_percent_of_their_mean_size": null}, "HISS against r²SCAN": {"on_each_member's_sign": {"agree": 3, "disagree": 0}, "on_each_pair's_order": {"agree": 0, "disagree": 0, "too_close_to_tell": 3}, "mean_difference": -0.467, "mean_absolute_difference_as_percent_of_the_mean_size": 45.3, "mean_absolute_difference_in_changes_between_members_as_percent_of_their_mean_size": null}, "HSE06, relaxed against r²SCAN": {"on_each_member's_sign": {"agree": 3, "disagree": 0}, "on_each_pair's_order": {"agree": 0, "disagree": 0, "too_close_to_tell": 3}, "mean_difference": -0.157, "mean_absolute_difference_as_percent_of_the_mean_size": 15.2, "mean_absolute_difference_in_changes_between_members_as_percent_of_their_mean_size": null}}}, {"quantity": "the mean over sites of the level (+2/0) from the conduction edge once each charge has made the most downhill of its lowest few hops, if any, in eV", "methods_and_checks": ["Plane-wave PAW DFT, in periodic amorphous cells of about 72 metal atoms that a learned potential quenched and r²SCAN relaxed. r²SCAN found the structures, and the hybrids are single points there. DD-PBE0 has 1/ε∞ of exact exchange, and HISS is a double range-separated hybrid. \"HSE06, relaxed\" is no single point, but has each structure converged again in HSE06. At each charge DFT relaxed starting structures about the site, and for a full shell that stayed there a learned potential proposed more. The lowest form at the site was taken, which needn't be the lowest in the cell. Where hops were searched, it then settled, step by step, into any lower minimum that it reaches with its electrons kept, either over less than 0.2 eV or, if that minimum is no hop away, by a way no higher than its lowest hop. Values are for the settled form unless they say otherwise. At charge 0 only forms with both H on metals were searched, and others may lie lower. At +2, which was searched less widely, the pair is H₂, or one H on metal with a hydroxyl near it. A formation energy has the Fermi level at the conduction edge, counts O from ½O₂ and H from ½H₂ at rest, and has Kumagai and Oba's correction for a charge's images. A level (q/q′) is the Fermi level at which those charges tie. Levels are counted from the same method's conduction edge in the perfect cell, with its atoms at rest, so a negative one is in the gap and a positive one in the band. A site that has no such form, as one that traps nothing, has no value. Two sites of a cell that give the same values, as where they lead to one form, count once. The methods share their sites, so they can agree on a difference that is only the sites' scatter, and the margin is only about one standard error of a difference. From each method's conduction edge, 29 levels lay on average 0.57 eV higher in r²SCAN than in the RPA with G₀W₀'s edge, and 0.40 higher in HSE06 (19 and 14% of G₀W₀'s gap). DD-PBE0's and HISS's differed from the RPA's by 2 and 5% of it (root mean squares), though their gaps are 17% wider. In a larger sample r²SCAN's offset from the RPA was about 60% greater in Ga₂O₃ than in In-rich films, and HSE06's 35% (from seven and eight levels), so both probably understate a fall in levels with Ga. Shallow forms may ionise in a larger cell, and are commonest in films with little Ga. We found no measured thermodynamic level or formation energy of this defect in an amorphous film, so those and their trends with composition are unchecked. HSE06's gap of amorphous InGaZnO₄ is 21% under measured ones, and DD-PBE0's and HISS's are 8 to 9% over."], "members": [{"member": "In:Ga:Zn = 3:1:0, cooled at 10 K/ps", "note": "Over 7 of 8 sites, with a standard error of about 0.06.", "r²SCAN": 1.0, "HSE06": 0.86, "DD-PBE0": 0.54, "HISS": 0.52, "HSE06, relaxed": 0.83}, {"member": "In:Ga:Zn = 3:1:1, cooled at 10 K/ps", "note": "Over 7 of 8 sites, with a standard error of about 0.14.", "r²SCAN": 0.83, "HSE06": 0.69, "DD-PBE0": 0.36, "HISS": 0.4, "HSE06, relaxed": 0.65}, {"member": "In:Ga:Zn = 3:1:2, cooled at 10 K/ps", "note": "Over 7 of 7 sites, with a standard error of about 0.08.", "r²SCAN": 0.93, "HSE06": 0.79, "DD-PBE0": 0.45, "HISS": 0.47, "HSE06, relaxed": 0.75}], "agreement": {"margin": 0.19, "all methods": {"on_each_member's_sign": {"agree": 3, "disagree": 0}, "on_each_pair's_order": {"agree": 0, "disagree": 0, "too_close_to_tell": 3}}, "HSE06 against r²SCAN": {"on_each_member's_sign": {"agree": 3, "disagree": 0}, "on_each_pair's_order": {"agree": 0, "disagree": 0, "too_close_to_tell": 3}, "mean_difference": -0.14, "mean_absolute_difference_as_percent_of_the_mean_size": 15.2, "mean_absolute_difference_in_changes_between_members_as_percent_of_their_mean_size": null}, "DD-PBE0 against r²SCAN": {"on_each_member's_sign": {"agree": 3, "disagree": 0}, "on_each_pair's_order": {"agree": 0, "disagree": 0, "too_close_to_tell": 3}, "mean_difference": -0.47, "mean_absolute_difference_as_percent_of_the_mean_size": 51.1, "mean_absolute_difference_in_changes_between_members_as_percent_of_their_mean_size": null}, "HISS against r²SCAN": {"on_each_member's_sign": {"agree": 3, "disagree": 0}, "on_each_pair's_order": {"agree": 0, "disagree": 0, "too_close_to_tell": 3}, "mean_difference": -0.457, "mean_absolute_difference_as_percent_of_the_mean_size": 49.6, "mean_absolute_difference_in_changes_between_members_as_percent_of_their_mean_size": null}, "HSE06, relaxed against r²SCAN": {"on_each_member's_sign": {"agree": 3, "disagree": 0}, "on_each_pair's_order": {"agree": 0, "disagree": 0, "too_close_to_tell": 3}, "mean_difference": -0.177, "mean_absolute_difference_as_percent_of_the_mean_size": 19.2, "mean_absolute_difference_in_changes_between_members_as_percent_of_their_mean_size": null}}}, {"quantity": "the mean over sites of the formation energy at charge +2, in eV", "methods_and_checks": ["Plane-wave PAW DFT, in periodic amorphous cells of about 72 metal atoms that a learned potential quenched and r²SCAN relaxed. r²SCAN found the structures, and the hybrids are single points there. DD-PBE0 has 1/ε∞ of exact exchange, and HISS is a double range-separated hybrid. \"HSE06, relaxed\" is no single point, but has each structure converged again in HSE06. At each charge DFT relaxed starting structures about the site, and for a full shell that stayed there a learned potential proposed more. The lowest form at the site was taken, which needn't be the lowest in the cell. Where hops were searched, it then settled, step by step, into any lower minimum that it reaches with its electrons kept, either over less than 0.2 eV or, if that minimum is no hop away, by a way no higher than its lowest hop. Values are for the settled form unless they say otherwise. At charge 0 only forms with both H on metals were searched, and others may lie lower. At +2, which was searched less widely, the pair is H₂, or one H on metal with a hydroxyl near it. A formation energy has the Fermi level at the conduction edge, counts O from ½O₂ and H from ½H₂ at rest, and has Kumagai and Oba's correction for a charge's images. A level (q/q′) is the Fermi level at which those charges tie. Levels are counted from the same method's conduction edge in the perfect cell, with its atoms at rest, so a negative one is in the gap and a positive one in the band. A site that has no such form, as one that traps nothing, has no value. Two sites of a cell that give the same values, as where they lead to one form, count once. The methods share their sites, so they can agree on a difference that is only the sites' scatter, and the margin is only about one standard error of a difference. From each method's conduction edge, 29 levels lay on average 0.57 eV higher in r²SCAN than in the RPA with G₀W₀'s edge, and 0.40 higher in HSE06 (19 and 14% of G₀W₀'s gap). DD-PBE0's and HISS's differed from the RPA's by 2 and 5% of it (root mean squares), though their gaps are 17% wider. In a larger sample r²SCAN's offset from the RPA was about 60% greater in Ga₂O₃ than in In-rich films, and HSE06's 35% (from seven and eight levels), so both probably understate a fall in levels with Ga. Shallow forms may ionise in a larger cell, and are commonest in films with little Ga. We found no measured thermodynamic level or formation energy of this defect in an amorphous film, so those and their trends with composition are unchecked. HSE06's gap of amorphous InGaZnO₄ is 21% under measured ones, and DD-PBE0's and HISS's are 8 to 9% over."], "members": [{"member": "In:Ga:Zn = 3:1:0, cooled at 10 K/ps", "note": "Over 8 of 8 sites, with a standard error of about 0.18.", "r²SCAN": 2.09, "HSE06": 2.16, "DD-PBE0": 2.81, "HISS": 3.11, "HSE06, relaxed": 2.22}, {"member": "In:Ga:Zn = 3:1:1, cooled at 10 K/ps", "note": "Over 8 of 8 sites, with a standard error of about 0.23.", "r²SCAN": 1.97, "HSE06": 2.07, "DD-PBE0": 2.75, "HISS": 2.96, "HSE06, relaxed": 2.14}, {"member": "In:Ga:Zn = 3:1:2, cooled at 10 K/ps", "note": "Over 7 of 7 sites, with a standard error of about 0.18.", "r²SCAN": 1.98, "HSE06": 2.08, "DD-PBE0": 2.76, "HISS": 2.95, "HSE06, relaxed": 2.15}], "agreement": {"margin": 0.32, "all methods": {"on_each_member's_sign": {"agree": 3, "disagree": 0}, "on_each_pair's_order": {"agree": 0, "disagree": 0, "too_close_to_tell": 3}}, "HSE06 against r²SCAN": {"on_each_member's_sign": {"agree": 3, "disagree": 0}, "on_each_pair's_order": {"agree": 0, "disagree": 0, "too_close_to_tell": 3}, "mean_difference": 0.09, "mean_absolute_difference_as_percent_of_the_mean_size": 4.5, "mean_absolute_difference_in_changes_between_members_as_percent_of_their_mean_size": null}, "DD-PBE0 against r²SCAN": {"on_each_member's_sign": {"agree": 3, "disagree": 0}, "on_each_pair's_order": {"agree": 0, "disagree": 0, "too_close_to_tell": 3}, "mean_difference": 0.76, "mean_absolute_difference_as_percent_of_the_mean_size": 37.7, "mean_absolute_difference_in_changes_between_members_as_percent_of_their_mean_size": null}, "HISS against r²SCAN": {"on_each_member's_sign": {"agree": 3, "disagree": 0}, "on_each_pair's_order": {"agree": 0, "disagree": 0, "too_close_to_tell": 3}, "mean_difference": 0.993, "mean_absolute_difference_as_percent_of_the_mean_size": 49.3, "mean_absolute_difference_in_changes_between_members_as_percent_of_their_mean_size": null}, "HSE06, relaxed against r²SCAN": {"on_each_member's_sign": {"agree": 3, "disagree": 0}, "on_each_pair's_order": {"agree": 0, "disagree": 0, "too_close_to_tell": 3}, "mean_difference": 0.157, "mean_absolute_difference_as_percent_of_the_mean_size": 7.8, "mean_absolute_difference_in_changes_between_members_as_percent_of_their_mean_size": null}}}, {"quantity": "the mean over sites of the formation energy at charge 0, in eV", "methods_and_checks": ["Plane-wave PAW DFT, in periodic amorphous cells of about 72 metal atoms that a learned potential quenched and r²SCAN relaxed. r²SCAN found the structures, and the hybrids are single points there. DD-PBE0 has 1/ε∞ of exact exchange, and HISS is a double range-separated hybrid. \"HSE06, relaxed\" is no single point, but has each structure converged again in HSE06. At each charge DFT relaxed starting structures about the site, and for a full shell that stayed there a learned potential proposed more. The lowest form at the site was taken, which needn't be the lowest in the cell. Where hops were searched, it then settled, step by step, into any lower minimum that it reaches with its electrons kept, either over less than 0.2 eV or, if that minimum is no hop away, by a way no higher than its lowest hop. Values are for the settled form unless they say otherwise. At charge 0 only forms with both H on metals were searched, and others may lie lower. At +2, which was searched less widely, the pair is H₂, or one H on metal with a hydroxyl near it. A formation energy has the Fermi level at the conduction edge, counts O from ½O₂ and H from ½H₂ at rest, and has Kumagai and Oba's correction for a charge's images. A level (q/q′) is the Fermi level at which those charges tie. Levels are counted from the same method's conduction edge in the perfect cell, with its atoms at rest, so a negative one is in the gap and a positive one in the band. A site that has no such form, as one that traps nothing, has no value. Two sites of a cell that give the same values, as where they lead to one form, count once. The methods share their sites, so they can agree on a difference that is only the sites' scatter, and the margin is only about one standard error of a difference. From each method's conduction edge, 29 levels lay on average 0.57 eV higher in r²SCAN than in the RPA with G₀W₀'s edge, and 0.40 higher in HSE06 (19 and 14% of G₀W₀'s gap). DD-PBE0's and HISS's differed from the RPA's by 2 and 5% of it (root mean squares), though their gaps are 17% wider. In a larger sample r²SCAN's offset from the RPA was about 60% greater in Ga₂O₃ than in In-rich films, and HSE06's 35% (from seven and eight levels), so both probably understate a fall in levels with Ga. Shallow forms may ionise in a larger cell, and are commonest in films with little Ga. We found no measured thermodynamic level or formation energy of this defect in an amorphous film, so those and their trends with composition are unchecked. HSE06's gap of amorphous InGaZnO₄ is 21% under measured ones, and DD-PBE0's and HISS's are 8 to 9% over."], "members": [{"member": "In:Ga:Zn = 3:1:0, cooled at 10 K/ps", "note": "Over 8 of 8 sites, with a standard error of about 0.10.", "r²SCAN": 4.28, "HSE06": 4.13, "DD-PBE0": 4.13, "HISS": 4.32, "HSE06, relaxed": 4.12}, {"member": "In:Ga:Zn = 3:1:1, cooled at 10 K/ps", "note": "Over 7 of 8 sites, with a standard error of about 0.23.", "r²SCAN": 3.95, "HSE06": 3.76, "DD-PBE0": 3.76, "HISS": 3.91, "HSE06, relaxed": 3.76}, {"member": "In:Ga:Zn = 3:1:2, cooled at 10 K/ps", "note": "Over 7 of 7 sites, with a standard error of about 0.14.", "r²SCAN": 3.96, "HSE06": 3.85, "DD-PBE0": 3.85, "HISS": 4.1, "HSE06, relaxed": 3.84}], "agreement": {"margin": 0.33, "all methods": {"on_each_member's_sign": {"agree": 3, "disagree": 0}, "on_each_pair's_order": {"agree": 0, "disagree": 0, "too_close_to_tell": 3}}, "HSE06 against r²SCAN": {"on_each_member's_sign": {"agree": 3, "disagree": 0}, "on_each_pair's_order": {"agree": 0, "disagree": 0, "too_close_to_tell": 3}, "mean_difference": -0.15, "mean_absolute_difference_as_percent_of_the_mean_size": 3.7, "mean_absolute_difference_in_changes_between_members_as_percent_of_their_mean_size": null}, "DD-PBE0 against r²SCAN": {"on_each_member's_sign": {"agree": 3, "disagree": 0}, "on_each_pair's_order": {"agree": 0, "disagree": 0, "too_close_to_tell": 3}, "mean_difference": -0.15, "mean_absolute_difference_as_percent_of_the_mean_size": 3.7, "mean_absolute_difference_in_changes_between_members_as_percent_of_their_mean_size": null}, "HISS against r²SCAN": {"on_each_member's_sign": {"agree": 3, "disagree": 0}, "on_each_pair's_order": {"agree": 0, "disagree": 0, "too_close_to_tell": 3}, "mean_difference": 0.0467, "mean_absolute_difference_as_percent_of_the_mean_size": 1.8, "mean_absolute_difference_in_changes_between_members_as_percent_of_their_mean_size": null}, "HSE06, relaxed against r²SCAN": {"on_each_member's_sign": {"agree": 3, "disagree": 0}, "on_each_pair's_order": {"agree": 0, "disagree": 0, "too_close_to_tell": 3}, "mean_difference": -0.157, "mean_absolute_difference_as_percent_of_the_mean_size": 3.9, "mean_absolute_difference_in_changes_between_members_as_percent_of_their_mean_size": null}}}, {"quantity": "the mean over sites of the energy of filling the same site's vacancy from H₂, from charge 0 to 0, for each H and with electrons at the conduction edge, in eV", "methods_and_checks": ["Plane-wave PAW DFT, in periodic amorphous cells of about 72 metal atoms that a learned potential quenched and r²SCAN relaxed. r²SCAN found the structures, and the hybrids are single points there. DD-PBE0 has 1/ε∞ of exact exchange, and HISS is a double range-separated hybrid. \"HSE06, relaxed\" is no single point, but has each structure converged again in HSE06. At each charge DFT relaxed starting structures about the site, and for a full shell that stayed there a learned potential proposed more. The lowest form at the site was taken, which needn't be the lowest in the cell. Where hops were searched, it then settled, step by step, into any lower minimum that it reaches with its electrons kept, either over less than 0.2 eV or, if that minimum is no hop away, by a way no higher than its lowest hop. Values are for the settled form unless they say otherwise. At charge 0 only forms with both H on metals were searched, and others may lie lower. At +2, which was searched less widely, the pair is H₂, or one H on metal with a hydroxyl near it. A formation energy has the Fermi level at the conduction edge, counts O from ½O₂ and H from ½H₂ at rest, and has Kumagai and Oba's correction for a charge's images. A level (q/q′) is the Fermi level at which those charges tie. Levels are counted from the same method's conduction edge in the perfect cell, with its atoms at rest, so a negative one is in the gap and a positive one in the band. A site that has no such form, as one that traps nothing, has no value. Two sites of a cell that give the same values, as where they lead to one form, count once. The methods share their sites, so they can agree on a difference that is only the sites' scatter, and the margin is only about one standard error of a difference. From each method's conduction edge, 29 levels lay on average 0.57 eV higher in r²SCAN than in the RPA with G₀W₀'s edge, and 0.40 higher in HSE06 (19 and 14% of G₀W₀'s gap). DD-PBE0's and HISS's differed from the RPA's by 2 and 5% of it (root mean squares), though their gaps are 17% wider. In a larger sample r²SCAN's offset from the RPA was about 60% greater in Ga₂O₃ than in In-rich films, and HSE06's 35% (from seven and eight levels), so both probably understate a fall in levels with Ga. Shallow forms may ionise in a larger cell, and are commonest in films with little Ga. We found no measured thermodynamic level or formation energy of this defect in an amorphous film, so those and their trends with composition are unchecked. HSE06's gap of amorphous InGaZnO₄ is 21% under measured ones, and DD-PBE0's and HISS's are 8 to 9% over."], "members": [{"member": "In:Ga:Zn = 3:1:0, cooled at 10 K/ps", "note": "Over 6 of 8 sites, with a standard error of about 0.04.", "r²SCAN": 0.18, "HSE06": 0.18, "DD-PBE0": 0.17, "HISS": 0.01}, {"member": "In:Ga:Zn = 3:1:1, cooled at 10 K/ps", "note": "Over 7 of 8 sites, with a standard error of about 0.07.", "r²SCAN": 0.2, "HSE06": 0.23, "DD-PBE0": 0.21, "HISS": 0.11, "HSE06, relaxed": 0.24}, {"member": "In:Ga:Zn = 3:1:2, cooled at 10 K/ps", "note": "Over 6 of 7 sites, with a standard error of about 0.11.", "r²SCAN": 0.26, "HSE06": 0.33, "DD-PBE0": 0.32, "HISS": 0.25, "HSE06, relaxed": 0.33}], "agreement": {"margin": 0.15, "all methods": {"on_each_member's_sign": {"agree": 1, "disagree": 0, "too_close_to_tell": 2}, "on_each_pair's_order": {"agree": 0, "disagree": 0, "too_close_to_tell": 3}}, "HSE06 against r²SCAN": {"on_each_member's_sign": {"agree": 3, "disagree": 0}, "on_each_pair's_order": {"agree": 0, "disagree": 0, "too_close_to_tell": 3}, "mean_difference": 0.0333, "mean_absolute_difference_as_percent_of_the_mean_size": 15.6, "mean_absolute_difference_in_changes_between_members_as_percent_of_their_mean_size": null}, "DD-PBE0 against r²SCAN": {"on_each_member's_sign": {"agree": 3, "disagree": 0}, "on_each_pair's_order": {"agree": 0, "disagree": 0, "too_close_to_tell": 3}, "mean_difference": 0.02, "mean_absolute_difference_as_percent_of_the_mean_size": 12.5, "mean_absolute_difference_in_changes_between_members_as_percent_of_their_mean_size": null}, "HISS against r²SCAN": {"on_each_member's_sign": {"agree": 1, "disagree": 0, "too_close_to_tell": 2}, "on_each_pair's_order": {"agree": 0, "disagree": 0, "too_close_to_tell": 3}, "mean_difference": -0.09, "mean_absolute_difference_as_percent_of_the_mean_size": 42.2, "mean_absolute_difference_in_changes_between_members_as_percent_of_their_mean_size": null}, "HSE06, relaxed against r²SCAN": {"on_each_member's_sign": {"agree": 2, "disagree": 0}, "on_each_pair's_order": {"agree": 0, "disagree": 0, "too_close_to_tell": 1}, "mean_difference": 0.055, "mean_absolute_difference_as_percent_of_the_mean_size": 23.9, "mean_absolute_difference_in_changes_between_members_as_percent_of_their_mean_size": null}}}, {"quantity": "the mean over sites of the energy of filling the same site's vacancy from H₂, from charge +2 to 0, for each H and with electrons at the conduction edge, in eV", "methods_and_checks": ["Plane-wave PAW DFT, in periodic amorphous cells of about 72 metal atoms that a learned potential quenched and r²SCAN relaxed. r²SCAN found the structures, and the hybrids are single points there. DD-PBE0 has 1/ε∞ of exact exchange, and HISS is a double range-separated hybrid. \"HSE06, relaxed\" is no single point, but has each structure converged again in HSE06. At each charge DFT relaxed starting structures about the site, and for a full shell that stayed there a learned potential proposed more. The lowest form at the site was taken, which needn't be the lowest in the cell. Where hops were searched, it then settled, step by step, into any lower minimum that it reaches with its electrons kept, either over less than 0.2 eV or, if that minimum is no hop away, by a way no higher than its lowest hop. Values are for the settled form unless they say otherwise. At charge 0 only forms with both H on metals were searched, and others may lie lower. At +2, which was searched less widely, the pair is H₂, or one H on metal with a hydroxyl near it. A formation energy has the Fermi level at the conduction edge, counts O from ½O₂ and H from ½H₂ at rest, and has Kumagai and Oba's correction for a charge's images. A level (q/q′) is the Fermi level at which those charges tie. Levels are counted from the same method's conduction edge in the perfect cell, with its atoms at rest, so a negative one is in the gap and a positive one in the band. A site that has no such form, as one that traps nothing, has no value. Two sites of a cell that give the same values, as where they lead to one form, count once. The methods share their sites, so they can agree on a difference that is only the sites' scatter, and the margin is only about one standard error of a difference. From each method's conduction edge, 29 levels lay on average 0.57 eV higher in r²SCAN than in the RPA with G₀W₀'s edge, and 0.40 higher in HSE06 (19 and 14% of G₀W₀'s gap). DD-PBE0's and HISS's differed from the RPA's by 2 and 5% of it (root mean squares), though their gaps are 17% wider. In a larger sample r²SCAN's offset from the RPA was about 60% greater in Ga₂O₃ than in In-rich films, and HSE06's 35% (from seven and eight levels), so both probably understate a fall in levels with Ga. Shallow forms may ionise in a larger cell, and are commonest in films with little Ga. We found no measured thermodynamic level or formation energy of this defect in an amorphous film, so those and their trends with composition are unchecked. HSE06's gap of amorphous InGaZnO₄ is 21% under measured ones, and DD-PBE0's and HISS's are 8 to 9% over."], "members": [{"member": "In:Ga:Zn = 3:1:0, cooled at 10 K/ps", "note": "Over 6 of 8 sites, with a standard error of about 0.16.", "r²SCAN": 0.78, "HSE06": 0.69, "DD-PBE0": 0.35, "HISS": 0.25, "HSE06, relaxed": 0.66}, {"member": "In:Ga:Zn = 3:1:1, cooled at 10 K/ps", "note": "Over 8 of 8 sites, with a standard error of about 0.13.", "r²SCAN": 0.53, "HSE06": 0.39, "DD-PBE0": 0.04, "HISS": -0.04}, {"member": "In:Ga:Zn = 3:1:2, cooled at 10 K/ps", "note": "Over 6 of 7 sites, with a standard error of about 0.10.", "r²SCAN": 0.46, "HSE06": 0.34, "DD-PBE0": -0.01, "HISS": -0.06, "HSE06, relaxed": 0.31}], "agreement": {"margin": 0.23, "all methods": {"on_each_member's_sign": {"agree": 1, "disagree": 0, "too_close_to_tell": 2}, "on_each_pair's_order": {"agree": 2, "disagree": 0, "too_close_to_tell": 1}}, "HSE06 against r²SCAN": {"on_each_member's_sign": {"agree": 3, "disagree": 0}, "on_each_pair's_order": {"agree": 2, "disagree": 0, "too_close_to_tell": 1}, "mean_difference": -0.117, "mean_absolute_difference_as_percent_of_the_mean_size": 19.8, "mean_absolute_difference_in_changes_between_members_as_percent_of_their_mean_size": null}, "DD-PBE0 against r²SCAN": {"on_each_member's_sign": {"agree": 1, "disagree": 0, "too_close_to_tell": 2}, "on_each_pair's_order": {"agree": 2, "disagree": 0, "too_close_to_tell": 1}, "mean_difference": -0.463, "mean_absolute_difference_as_percent_of_the_mean_size": 78.5, "mean_absolute_difference_in_changes_between_members_as_percent_of_their_mean_size": null}, "HISS against r²SCAN": {"on_each_member's_sign": {"agree": 1, "disagree": 0, "too_close_to_tell": 2}, "on_each_pair's_order": {"agree": 2, "disagree": 0, "too_close_to_tell": 1}, "mean_difference": -0.54, "mean_absolute_difference_as_percent_of_the_mean_size": 91.5, "mean_absolute_difference_in_changes_between_members_as_percent_of_their_mean_size": null}, "HSE06, relaxed against r²SCAN": {"on_each_member's_sign": {"agree": 2, "disagree": 0}, "on_each_pair's_order": {"agree": 1, "disagree": 0}, "mean_difference": -0.135, "mean_absolute_difference_as_percent_of_the_mean_size": 21.8, "mean_absolute_difference_in_changes_between_members_as_percent_of_their_mean_size": 9.4}}}, {"quantity": "the mean over sites of the barrier of the lowest hop found at charge 0 (H moves among the metals), in eV", "methods_and_checks": ["Plane-wave PAW DFT, in periodic amorphous cells of about 72 metal atoms that a learned potential quenched and r²SCAN relaxed. r²SCAN found the structures, and the hybrids are single points there. DD-PBE0 has 1/ε∞ of exact exchange, and HISS is a double range-separated hybrid. \"HSE06, relaxed\" is no single point, but has each structure converged again in HSE06. At each charge DFT relaxed starting structures about the site, and for a full shell that stayed there a learned potential proposed more. The lowest form at the site was taken, which needn't be the lowest in the cell. Where hops were searched, it then settled, step by step, into any lower minimum that it reaches with its electrons kept, either over less than 0.2 eV or, if that minimum is no hop away, by a way no higher than its lowest hop. Values are for the settled form unless they say otherwise. At charge 0 only forms with both H on metals were searched, and others may lie lower. At +2, which was searched less widely, the pair is H₂, or one H on metal with a hydroxyl near it. A hop moves an O or H by over 1.5 Å to another site, or changes what an H is bonded to. It keeps any trapped electrons at every minimum and saddle on its way, and in r²SCAN has a barrier back of at least 0.15 eV. Its barrier is r²SCAN's highest saddle over the start, with no zero-point energy or correction for images. Where it has several, those within 0.1 eV of that one were tested too, and some lower ones, as where its prefactor is large. Its rate adds the waiting time over any of them that lengthens the wait by a quarter or more in some method. An untested one may still be the slowest. A rate is along that one way, and counts no time in any minimum but the start. A hop's end may fall further. A single hop may be undone, so these aren't the activation energies of diffusion. A hop is a site's lowest of its sort in r²SCAN, even where the defect would sooner ionise. A site has no value where none of that sort was converged, and may have none where its search suggests a lower one, so those that have one needn't be typical. Nor has it one in a method in which the hop is shallow, with a filled level at its start or a counted saddle over the conduction edge or within 0.3 eV of it. Two sites of a cell that give the same values, as where they lead to one form, count once. The methods share their sites, so they can agree on a difference that is only the sites' scatter, and the margin is only about one standard error of a difference. Against the RPA at the same structures, 36 barriers of defects with H were on average 12% lower in r²SCAN, and 7 to 8% in HSE06 and DD-PBE0, while HISS's scattered by 12%. For 24 of bare vacancies, the root mean square difference was 5% in HSE06 and DD-PBE0, 10% in r²SCAN and 14% in HISS. Converged again in cells eight times as large, in r²SCAN at the lower cutoff, 61 barriers moved by 0.10 eV (root mean square; 12% of their mean), and most where the defect rearranges the film widely. Nine more had saddles whose filled level lay over r²SCAN's conduction edge or within 0.3 eV of it, and at least four of those ionised. Even with their electrons kept at the defect, the nine fell by 25% on average (17% in HSE06 at those structures), and two by over 75%. We found no measured barrier or rate that is known to be this defect's, so these values are unchecked. Models of films' anneals and transistors' drift that were built on like calculations have missed their tests against measurements."], "members": [{"member": "In:Ga:Zn = 3:1:0, cooled at 10 K/ps", "note": "Over 7 of 8 sites, with a standard error of about 0.11. In r²SCAN the defect would probably ionise first at 1 of them.", "r²SCAN": 0.76, "HSE06": 0.78, "DD-PBE0": 0.79, "HISS": 0.88, "HSE06, relaxed": 0.78}, {"member": "In:Ga:Zn = 3:1:1, cooled at 10 K/ps", "note": "Over 7 of 8 sites, with a standard error of about 0.12.", "r²SCAN": 0.56, "HSE06": 0.62, "DD-PBE0": 0.62, "HISS": 0.73, "HSE06, relaxed": 0.62}, {"member": "In:Ga:Zn = 3:1:2, cooled at 10 K/ps", "note": "Over 5 of 7 sites, with a standard error of about 0.11.", "r²SCAN": 0.68, "HSE06": 0.62, "DD-PBE0": 0.62, "HISS": 0.6, "HSE06, relaxed": 0.63}], "agreement": {"margin": 0.17, "all methods": {"on_each_member's_sign": {"agree": 3, "disagree": 0}, "on_each_pair's_order": {"agree": 0, "disagree": 0, "too_close_to_tell": 3}}, "HSE06 against r²SCAN": {"on_each_member's_sign": {"agree": 3, "disagree": 0}, "on_each_pair's_order": {"agree": 0, "disagree": 0, "too_close_to_tell": 3}, "mean_difference": 0.00667, "mean_absolute_difference_as_percent_of_the_mean_size": 7.0, "mean_absolute_difference_in_changes_between_members_as_percent_of_their_mean_size": null}, "DD-PBE0 against r²SCAN": {"on_each_member's_sign": {"agree": 3, "disagree": 0}, "on_each_pair's_order": {"agree": 0, "disagree": 0, "too_close_to_tell": 3}, "mean_difference": 0.01, "mean_absolute_difference_as_percent_of_the_mean_size": 7.5, "mean_absolute_difference_in_changes_between_members_as_percent_of_their_mean_size": null}, "HISS against r²SCAN": {"on_each_member's_sign": {"agree": 3, "disagree": 0}, "on_each_pair's_order": {"agree": 0, "disagree": 0, "too_close_to_tell": 3}, "mean_difference": 0.07, "mean_absolute_difference_as_percent_of_the_mean_size": 18.5, "mean_absolute_difference_in_changes_between_members_as_percent_of_their_mean_size": null}, "HSE06, relaxed against r²SCAN": {"on_each_member's_sign": {"agree": 3, "disagree": 0}, "on_each_pair's_order": {"agree": 0, "disagree": 0, "too_close_to_tell": 3}, "mean_difference": 0.01, "mean_absolute_difference_as_percent_of_the_mean_size": 6.5, "mean_absolute_difference_in_changes_between_members_as_percent_of_their_mean_size": null}}}, {"quantity": "the mean over sites of log10 of the rate per second of the lowest hop found at charge 0 (H moves among the metals), at 400 °C", "methods_and_checks": ["Plane-wave PAW DFT, in periodic amorphous cells of about 72 metal atoms that a learned potential quenched and r²SCAN relaxed. r²SCAN found the structures, and the hybrids are single points there. DD-PBE0 has 1/ε∞ of exact exchange, and HISS is a double range-separated hybrid. \"HSE06, relaxed\" is no single point, but has each structure converged again in HSE06. At each charge DFT relaxed starting structures about the site, and for a full shell that stayed there a learned potential proposed more. The lowest form at the site was taken, which needn't be the lowest in the cell. Where hops were searched, it then settled, step by step, into any lower minimum that it reaches with its electrons kept, either over less than 0.2 eV or, if that minimum is no hop away, by a way no higher than its lowest hop. Values are for the settled form unless they say otherwise. At charge 0 only forms with both H on metals were searched, and others may lie lower. At +2, which was searched less widely, the pair is H₂, or one H on metal with a hydroxyl near it. A hop moves an O or H by over 1.5 Å to another site, or changes what an H is bonded to. It keeps any trapped electrons at every minimum and saddle on its way, and in r²SCAN has a barrier back of at least 0.15 eV. Its barrier is r²SCAN's highest saddle over the start, with no zero-point energy or correction for images. Where it has several, those within 0.1 eV of that one were tested too, and some lower ones, as where its prefactor is large. Its rate adds the waiting time over any of them that lengthens the wait by a quarter or more in some method. An untested one may still be the slowest. A rate is along that one way, and counts no time in any minimum but the start. A hop's end may fall further. A single hop may be undone, so these aren't the activation energies of diffusion. A hop is a site's lowest of its sort in r²SCAN, even where the defect would sooner ionise. A site has no value where none of that sort was converged, and may have none where its search suggests a lower one, so those that have one needn't be typical. Nor has it one in a method in which the hop is shallow, with a filled level at its start or a counted saddle over the conduction edge or within 0.3 eV of it. Rates are from harmonic transition-state theory with quantum modes and no thermal expansion, times Skodje and Truhlar's tunnelling factor for a parabolic barrier. A prefactor is one saddle's rate divided by exp(−barrier/kT), so it includes the zero-point energy, which the barrier leaves out. Every method's rate has r²SCAN's prefactor, in which any other mode within 15 cm⁻¹ of zero counts as 15. Two sites of a cell that give the same values, as where they lead to one form, count once. The methods share their sites, so they can agree on a difference that is only the sites' scatter, and the margin is only about one standard error of a difference. Against the RPA at the same structures, 36 barriers of defects with H were on average 12% lower in r²SCAN, and 7 to 8% in HSE06 and DD-PBE0, while HISS's scattered by 12%. For 24 of bare vacancies, the root mean square difference was 5% in HSE06 and DD-PBE0, 10% in r²SCAN and 14% in HISS. Converged again in cells eight times as large, in r²SCAN at the lower cutoff, 61 barriers moved by 0.10 eV (root mean square; 12% of their mean), and most where the defect rearranges the film widely. Nine more had saddles whose filled level lay over r²SCAN's conduction edge or within 0.3 eV of it, and at least four of those ionised. Even with their electrons kept at the defect, the nine fell by 25% on average (17% in HSE06 at those structures), and two by over 75%. We found no measured barrier or rate that is known to be this defect's, so these values are unchecked. Models of films' anneals and transistors' drift that were built on like calculations have missed their tests against measurements."], "members": [{"member": "In:Ga:Zn = 3:1:0, cooled at 10 K/ps", "note": "Over 7 of 8 sites, with a standard error of about 0.82. In r²SCAN the defect would probably ionise first at 1 of them.", "r²SCAN": 7.7, "HSE06": 7.5, "DD-PBE0": 7.5, "HISS": 6.8, "HSE06, relaxed": 7.6}, {"member": "In:Ga:Zn = 3:1:1, cooled at 10 K/ps", "note": "Over 7 of 8 sites, with a standard error of about 0.94.", "r²SCAN": 9.1, "HSE06": 8.6, "DD-PBE0": 8.5, "HISS": 7.7, "HSE06, relaxed": 8.6}, {"member": "In:Ga:Zn = 3:1:2, cooled at 10 K/ps", "note": "Over 5 of 7 sites, with a standard error of about 1.03.", "r²SCAN": 6.8, "HSE06": 7.5, "DD-PBE0": 7.5, "HISS": 7.8, "HSE06, relaxed": 7.4}], "agreement": {"margin": 1.45, "all methods": {"on_each_member's_sign": {"agree": 3, "disagree": 0}, "on_each_pair's_order": {"agree": 0, "disagree": 0, "too_close_to_tell": 3}}, "HSE06 against r²SCAN": {"on_each_member's_sign": {"agree": 3, "disagree": 0}, "on_each_pair's_order": {"agree": 0, "disagree": 0, "too_close_to_tell": 3}, "mean_difference": 0.0, "mean_absolute_difference_as_percent_of_the_mean_size": 5.9, "mean_absolute_difference_in_changes_between_members_as_percent_of_their_mean_size": 52.2}, "DD-PBE0 against r²SCAN": {"on_each_member's_sign": {"agree": 3, "disagree": 0}, "on_each_pair's_order": {"agree": 0, "disagree": 0, "too_close_to_tell": 3}, "mean_difference": -0.0333, "mean_absolute_difference_as_percent_of_the_mean_size": 6.4, "mean_absolute_difference_in_changes_between_members_as_percent_of_their_mean_size": 56.5}, "HISS against r²SCAN": {"on_each_member's_sign": {"agree": 3, "disagree": 0}, "on_each_pair's_order": {"agree": 0, "disagree": 0, "too_close_to_tell": 3}, "mean_difference": -0.433, "mean_absolute_difference_as_percent_of_the_mean_size": 14.0, "mean_absolute_difference_in_changes_between_members_as_percent_of_their_mean_size": 104.3}, "HSE06, relaxed against r²SCAN": {"on_each_member's_sign": {"agree": 3, "disagree": 0}, "on_each_pair's_order": {"agree": 0, "disagree": 0, "too_close_to_tell": 3}, "mean_difference": 0.0, "mean_absolute_difference_as_percent_of_the_mean_size": 5.1, "mean_absolute_difference_in_changes_between_members_as_percent_of_their_mean_size": 47.8}}}, {"quantity": "the mean over sites of the barrier of the lowest hop found at charge 0 (from two H on metals to H₂), in eV", "methods_and_checks": ["Plane-wave PAW DFT, in periodic amorphous cells of about 72 metal atoms that a learned potential quenched and r²SCAN relaxed. r²SCAN found the structures, and the hybrids are single points there. DD-PBE0 has 1/ε∞ of exact exchange, and HISS is a double range-separated hybrid. \"HSE06, relaxed\" is no single point, but has each structure converged again in HSE06. At each charge DFT relaxed starting structures about the site, and for a full shell that stayed there a learned potential proposed more. The lowest form at the site was taken, which needn't be the lowest in the cell. Where hops were searched, it then settled, step by step, into any lower minimum that it reaches with its electrons kept, either over less than 0.2 eV or, if that minimum is no hop away, by a way no higher than its lowest hop. Values are for the settled form unless they say otherwise. At charge 0 only forms with both H on metals were searched, and others may lie lower. At +2, which was searched less widely, the pair is H₂, or one H on metal with a hydroxyl near it. A hop moves an O or H by over 1.5 Å to another site, or changes what an H is bonded to. It keeps any trapped electrons at every minimum and saddle on its way, and in r²SCAN has a barrier back of at least 0.15 eV. Its barrier is r²SCAN's highest saddle over the start, with no zero-point energy or correction for images. Where it has several, those within 0.1 eV of that one were tested too, and some lower ones, as where its prefactor is large. Its rate adds the waiting time over any of them that lengthens the wait by a quarter or more in some method. An untested one may still be the slowest. A rate is along that one way, and counts no time in any minimum but the start. A hop's end may fall further. A single hop may be undone, so these aren't the activation energies of diffusion. A hop is a site's lowest of its sort in r²SCAN, even where the defect would sooner ionise. A site has no value where none of that sort was converged, and may have none where its search suggests a lower one, so those that have one needn't be typical. Nor has it one in a method in which the hop is shallow, with a filled level at its start or a counted saddle over the conduction edge or within 0.3 eV of it. Two sites of a cell that give the same values, as where they lead to one form, count once. The methods share their sites, so they can agree on a difference that is only the sites' scatter, and the margin is only about one standard error of a difference. Against the RPA at the same structures, 36 barriers of defects with H were on average 12% lower in r²SCAN, and 7 to 8% in HSE06 and DD-PBE0, while HISS's scattered by 12%. For 24 of bare vacancies, the root mean square difference was 5% in HSE06 and DD-PBE0, 10% in r²SCAN and 14% in HISS. Converged again in cells eight times as large, in r²SCAN at the lower cutoff, 61 barriers moved by 0.10 eV (root mean square; 12% of their mean), and most where the defect rearranges the film widely. Nine more had saddles whose filled level lay over r²SCAN's conduction edge or within 0.3 eV of it, and at least four of those ionised. Even with their electrons kept at the defect, the nine fell by 25% on average (17% in HSE06 at those structures), and two by over 75%. We found no measured barrier or rate that is known to be this defect's, so these values are unchecked. Models of films' anneals and transistors' drift that were built on like calculations have missed their tests against measurements."], "members": [{"member": "In:Ga:Zn = 3:1:0, cooled at 10 K/ps", "note": "Over 4 of 8 sites, with a standard error of about 0.06. In r²SCAN the hop is shallow at 3 of them, where a larger cell would probably lower its barrier.", "HSE06": 1.24, "DD-PBE0": 1.27, "HISS": 1.49, "HSE06, relaxed": 1.24}, {"member": "In:Ga:Zn = 3:1:1, cooled at 10 K/ps", "note": "Over 5 of 8 sites, with a standard error of about 0.10. In r²SCAN the hop is shallow at 4 of them, where a larger cell would probably lower its barrier.", "HSE06": 1.18, "DD-PBE0": 1.21, "HISS": 1.37, "HSE06, relaxed": 1.18}, {"member": "In:Ga:Zn = 3:1:2, cooled at 10 K/ps", "note": "Over 4 of 7 sites, with a standard error of about 0.11. In r²SCAN the hop is shallow at 3 of them, where a larger cell would probably lower its barrier.", "HSE06": 1.14, "DD-PBE0": 1.16, "HISS": 1.24, "HSE06, relaxed": 1.15}], "agreement": {"margin": 0.16, "all methods": {"on_each_member's_sign": {"agree": 3, "disagree": 0}, "on_each_pair's_order": {"agree": 0, "disagree": 0, "too_close_to_tell": 3}}, "DD-PBE0 against HSE06": {"on_each_member's_sign": {"agree": 3, "disagree": 0}, "on_each_pair's_order": {"agree": 0, "disagree": 0, "too_close_to_tell": 3}, "mean_difference": 0.0267, "mean_absolute_difference_as_percent_of_the_mean_size": 2.2, "mean_absolute_difference_in_changes_between_members_as_percent_of_their_mean_size": null}, "HISS against HSE06": {"on_each_member's_sign": {"agree": 3, "disagree": 0}, "on_each_pair's_order": {"agree": 0, "disagree": 0, "too_close_to_tell": 3}, "mean_difference": 0.18, "mean_absolute_difference_as_percent_of_the_mean_size": 15.2, "mean_absolute_difference_in_changes_between_members_as_percent_of_their_mean_size": null}, "HSE06, relaxed against HSE06": {"on_each_member's_sign": {"agree": 3, "disagree": 0}, "on_each_pair's_order": {"agree": 0, "disagree": 0, "too_close_to_tell": 3}, "mean_difference": 0.00333, "mean_absolute_difference_as_percent_of_the_mean_size": 0.3, "mean_absolute_difference_in_changes_between_members_as_percent_of_their_mean_size": null}}}, {"quantity": "the mean over sites of log10 of the rate per second of the lowest hop found at charge 0 (from two H on metals to H₂), at 400 °C", "methods_and_checks": ["Plane-wave PAW DFT, in periodic amorphous cells of about 72 metal atoms that a learned potential quenched and r²SCAN relaxed. r²SCAN found the structures, and the hybrids are single points there. DD-PBE0 has 1/ε∞ of exact exchange, and HISS is a double range-separated hybrid. \"HSE06, relaxed\" is no single point, but has each structure converged again in HSE06. At each charge DFT relaxed starting structures about the site, and for a full shell that stayed there a learned potential proposed more. The lowest form at the site was taken, which needn't be the lowest in the cell. Where hops were searched, it then settled, step by step, into any lower minimum that it reaches with its electrons kept, either over less than 0.2 eV or, if that minimum is no hop away, by a way no higher than its lowest hop. Values are for the settled form unless they say otherwise. At charge 0 only forms with both H on metals were searched, and others may lie lower. At +2, which was searched less widely, the pair is H₂, or one H on metal with a hydroxyl near it. A hop moves an O or H by over 1.5 Å to another site, or changes what an H is bonded to. It keeps any trapped electrons at every minimum and saddle on its way, and in r²SCAN has a barrier back of at least 0.15 eV. Its barrier is r²SCAN's highest saddle over the start, with no zero-point energy or correction for images. Where it has several, those within 0.1 eV of that one were tested too, and some lower ones, as where its prefactor is large. Its rate adds the waiting time over any of them that lengthens the wait by a quarter or more in some method. An untested one may still be the slowest. A rate is along that one way, and counts no time in any minimum but the start. A hop's end may fall further. A single hop may be undone, so these aren't the activation energies of diffusion. A hop is a site's lowest of its sort in r²SCAN, even where the defect would sooner ionise. A site has no value where none of that sort was converged, and may have none where its search suggests a lower one, so those that have one needn't be typical. Nor has it one in a method in which the hop is shallow, with a filled level at its start or a counted saddle over the conduction edge or within 0.3 eV of it. Rates are from harmonic transition-state theory with quantum modes and no thermal expansion, times Skodje and Truhlar's tunnelling factor for a parabolic barrier. A prefactor is one saddle's rate divided by exp(−barrier/kT), so it includes the zero-point energy, which the barrier leaves out. Every method's rate has r²SCAN's prefactor, in which any other mode within 15 cm⁻¹ of zero counts as 15. Two sites of a cell that give the same values, as where they lead to one form, count once. The methods share their sites, so they can agree on a difference that is only the sites' scatter, and the margin is only about one standard error of a difference. Against the RPA at the same structures, 36 barriers of defects with H were on average 12% lower in r²SCAN, and 7 to 8% in HSE06 and DD-PBE0, while HISS's scattered by 12%. For 24 of bare vacancies, the root mean square difference was 5% in HSE06 and DD-PBE0, 10% in r²SCAN and 14% in HISS. Converged again in cells eight times as large, in r²SCAN at the lower cutoff, 61 barriers moved by 0.10 eV (root mean square; 12% of their mean), and most where the defect rearranges the film widely. Nine more had saddles whose filled level lay over r²SCAN's conduction edge or within 0.3 eV of it, and at least four of those ionised. Even with their electrons kept at the defect, the nine fell by 25% on average (17% in HSE06 at those structures), and two by over 75%. We found no measured barrier or rate that is known to be this defect's, so these values are unchecked. Models of films' anneals and transistors' drift that were built on like calculations have missed their tests against measurements."], "members": [{"member": "In:Ga:Zn = 3:1:0, cooled at 10 K/ps", "note": "Over 4 of 8 sites, with a standard error of about 0.30. In r²SCAN the hop is shallow at 3 of them, where a larger cell would probably lower its barrier.", "HSE06": 4.7, "DD-PBE0": 4.5, "HISS": 2.9, "HSE06, relaxed": 4.7}, {"member": "In:Ga:Zn = 3:1:1, cooled at 10 K/ps", "note": "Over 5 of 8 sites, with a standard error of about 0.67. In r²SCAN the hop is shallow at 4 of them, where a larger cell would probably lower its barrier.", "HSE06": 5.1, "DD-PBE0": 4.9, "HISS": 3.6, "HSE06, relaxed": 5.1}, {"member": "In:Ga:Zn = 3:1:2, cooled at 10 K/ps", "note": "Over 4 of 7 sites, with a standard error of about 0.90. In r²SCAN the hop is shallow at 3 of them, where a larger cell would probably lower its barrier.", "HSE06": 4.6, "DD-PBE0": 4.4, "HISS": 3.9, "HSE06, relaxed": 4.5}], "agreement": {"margin": 1.27, "all methods": {"on_each_member's_sign": {"agree": 3, "disagree": 0}, "on_each_pair's_order": {"agree": 0, "disagree": 0, "too_close_to_tell": 3}}, "DD-PBE0 against HSE06": {"on_each_member's_sign": {"agree": 3, "disagree": 0}, "on_each_pair's_order": {"agree": 0, "disagree": 0, "too_close_to_tell": 3}, "mean_difference": -0.2, "mean_absolute_difference_as_percent_of_the_mean_size": 4.2, "mean_absolute_difference_in_changes_between_members_as_percent_of_their_mean_size": null}, "HISS against HSE06": {"on_each_member's_sign": {"agree": 3, "disagree": 0}, "on_each_pair's_order": {"agree": 0, "disagree": 0, "too_close_to_tell": 3}, "mean_difference": -1.33, "mean_absolute_difference_as_percent_of_the_mean_size": 27.8, "mean_absolute_difference_in_changes_between_members_as_percent_of_their_mean_size": null}, "HSE06, relaxed against HSE06": {"on_each_member's_sign": {"agree": 3, "disagree": 0}, "on_each_pair's_order": {"agree": 0, "disagree": 0, "too_close_to_tell": 3}, "mean_difference": -0.0333, "mean_absolute_difference_as_percent_of_the_mean_size": 0.7, "mean_absolute_difference_in_changes_between_members_as_percent_of_their_mean_size": null}}}, {"quantity": "the mean over sites of the barrier of the lowest hop found at charge 0 (from two H on metals to one H on metal and a hydroxyl), in eV", "methods_and_checks": ["Plane-wave PAW DFT, in periodic amorphous cells of about 72 metal atoms that a learned potential quenched and r²SCAN relaxed. r²SCAN found the structures, and the hybrids are single points there. DD-PBE0 has 1/ε∞ of exact exchange, and HISS is a double range-separated hybrid. \"HSE06, relaxed\" is no single point, but has each structure converged again in HSE06. At each charge DFT relaxed starting structures about the site, and for a full shell that stayed there a learned potential proposed more. The lowest form at the site was taken, which needn't be the lowest in the cell. Where hops were searched, it then settled, step by step, into any lower minimum that it reaches with its electrons kept, either over less than 0.2 eV or, if that minimum is no hop away, by a way no higher than its lowest hop. Values are for the settled form unless they say otherwise. At charge 0 only forms with both H on metals were searched, and others may lie lower. At +2, which was searched less widely, the pair is H₂, or one H on metal with a hydroxyl near it. A hop moves an O or H by over 1.5 Å to another site, or changes what an H is bonded to. It keeps any trapped electrons at every minimum and saddle on its way, and in r²SCAN has a barrier back of at least 0.15 eV. Its barrier is r²SCAN's highest saddle over the start, with no zero-point energy or correction for images. Where it has several, those within 0.1 eV of that one were tested too, and some lower ones, as where its prefactor is large. Its rate adds the waiting time over any of them that lengthens the wait by a quarter or more in some method. An untested one may still be the slowest. A rate is along that one way, and counts no time in any minimum but the start. A hop's end may fall further. A single hop may be undone, so these aren't the activation energies of diffusion. A hop is a site's lowest of its sort in r²SCAN, even where the defect would sooner ionise. A site has no value where none of that sort was converged, and may have none where its search suggests a lower one, so those that have one needn't be typical. Nor has it one in a method in which the hop is shallow, with a filled level at its start or a counted saddle over the conduction edge or within 0.3 eV of it. Two sites of a cell that give the same values, as where they lead to one form, count once. The methods share their sites, so they can agree on a difference that is only the sites' scatter, and the margin is only about one standard error of a difference. Against the RPA at the same structures, 36 barriers of defects with H were on average 12% lower in r²SCAN, and 7 to 8% in HSE06 and DD-PBE0, while HISS's scattered by 12%. For 24 of bare vacancies, the root mean square difference was 5% in HSE06 and DD-PBE0, 10% in r²SCAN and 14% in HISS. Converged again in cells eight times as large, in r²SCAN at the lower cutoff, 61 barriers moved by 0.10 eV (root mean square; 12% of their mean), and most where the defect rearranges the film widely. Nine more had saddles whose filled level lay over r²SCAN's conduction edge or within 0.3 eV of it, and at least four of those ionised. Even with their electrons kept at the defect, the nine fell by 25% on average (17% in HSE06 at those structures), and two by over 75%. We found no measured barrier or rate that is known to be this defect's, so these values are unchecked. Models of films' anneals and transistors' drift that were built on like calculations have missed their tests against measurements."], "members": [{"member": "In:Ga:Zn = 3:1:0, cooled at 10 K/ps", "note": "Over 6 of 8 sites, with a standard error of about 0.13. In r²SCAN the defect would probably ionise first at 1 of them, and the hop is shallow at 4 of them, where a larger cell would probably lower its barrier.", "HSE06": 1.17, "DD-PBE0": 1.18, "HISS": 1.4, "HSE06, relaxed": 1.18}, {"member": "In:Ga:Zn = 3:1:1, cooled at 10 K/ps", "note": "Over 5 of 8 sites, with a standard error of about 0.17.", "r²SCAN": 1.23, "HSE06": 1.33, "DD-PBE0": 1.35, "HISS": 1.6, "HSE06, relaxed": 1.33}, {"member": "In:Ga:Zn = 3:1:2, cooled at 10 K/ps", "note": "Over 6 of 7 sites, with a standard error of about 0.11. In r²SCAN the defect would probably ionise first at 1 of them, and the hop is shallow at 2 of them, where a larger cell would probably lower its barrier.", "HSE06": 1.16, "DD-PBE0": 1.18, "HISS": 1.32, "HSE06, relaxed": 1.17}], "agreement": {"margin": 0.25, "all methods": {"on_each_member's_sign": {"agree": 3, "disagree": 0}, "on_each_pair's_order": {"agree": 0, "disagree": 0, "too_close_to_tell": 3}}, "DD-PBE0 against HSE06": {"on_each_member's_sign": {"agree": 3, "disagree": 0}, "on_each_pair's_order": {"agree": 0, "disagree": 0, "too_close_to_tell": 3}, "mean_difference": 0.0167, "mean_absolute_difference_as_percent_of_the_mean_size": 1.4, "mean_absolute_difference_in_changes_between_members_as_percent_of_their_mean_size": null}, "HISS against HSE06": {"on_each_member's_sign": {"agree": 3, "disagree": 0}, "on_each_pair's_order": {"agree": 0, "disagree": 0, "too_close_to_tell": 3}, "mean_difference": 0.22, "mean_absolute_difference_as_percent_of_the_mean_size": 18.0, "mean_absolute_difference_in_changes_between_members_as_percent_of_their_mean_size": null}, "HSE06, relaxed against HSE06": {"on_each_member's_sign": {"agree": 3, "disagree": 0}, "on_each_pair's_order": {"agree": 0, "disagree": 0, "too_close_to_tell": 3}, "mean_difference": 0.00667, "mean_absolute_difference_as_percent_of_the_mean_size": 0.5, "mean_absolute_difference_in_changes_between_members_as_percent_of_their_mean_size": null}}}, {"quantity": "the mean over sites of log10 of the rate per second of the lowest hop found at charge 0 (from two H on metals to one H on metal and a hydroxyl), at 400 °C", "methods_and_checks": ["Plane-wave PAW DFT, in periodic amorphous cells of about 72 metal atoms that a learned potential quenched and r²SCAN relaxed. r²SCAN found the structures, and the hybrids are single points there. DD-PBE0 has 1/ε∞ of exact exchange, and HISS is a double range-separated hybrid. \"HSE06, relaxed\" is no single point, but has each structure converged again in HSE06. At each charge DFT relaxed starting structures about the site, and for a full shell that stayed there a learned potential proposed more. The lowest form at the site was taken, which needn't be the lowest in the cell. Where hops were searched, it then settled, step by step, into any lower minimum that it reaches with its electrons kept, either over less than 0.2 eV or, if that minimum is no hop away, by a way no higher than its lowest hop. Values are for the settled form unless they say otherwise. At charge 0 only forms with both H on metals were searched, and others may lie lower. At +2, which was searched less widely, the pair is H₂, or one H on metal with a hydroxyl near it. A hop moves an O or H by over 1.5 Å to another site, or changes what an H is bonded to. It keeps any trapped electrons at every minimum and saddle on its way, and in r²SCAN has a barrier back of at least 0.15 eV. Its barrier is r²SCAN's highest saddle over the start, with no zero-point energy or correction for images. Where it has several, those within 0.1 eV of that one were tested too, and some lower ones, as where its prefactor is large. Its rate adds the waiting time over any of them that lengthens the wait by a quarter or more in some method. An untested one may still be the slowest. A rate is along that one way, and counts no time in any minimum but the start. A hop's end may fall further. A single hop may be undone, so these aren't the activation energies of diffusion. A hop is a site's lowest of its sort in r²SCAN, even where the defect would sooner ionise. A site has no value where none of that sort was converged, and may have none where its search suggests a lower one, so those that have one needn't be typical. Nor has it one in a method in which the hop is shallow, with a filled level at its start or a counted saddle over the conduction edge or within 0.3 eV of it. Rates are from harmonic transition-state theory with quantum modes and no thermal expansion, times Skodje and Truhlar's tunnelling factor for a parabolic barrier. A prefactor is one saddle's rate divided by exp(−barrier/kT), so it includes the zero-point energy, which the barrier leaves out. Every method's rate has r²SCAN's prefactor, in which any other mode within 15 cm⁻¹ of zero counts as 15. Two sites of a cell that give the same values, as where they lead to one form, count once. The methods share their sites, so they can agree on a difference that is only the sites' scatter, and the margin is only about one standard error of a difference. Against the RPA at the same structures, 36 barriers of defects with H were on average 12% lower in r²SCAN, and 7 to 8% in HSE06 and DD-PBE0, while HISS's scattered by 12%. For 24 of bare vacancies, the root mean square difference was 5% in HSE06 and DD-PBE0, 10% in r²SCAN and 14% in HISS. Converged again in cells eight times as large, in r²SCAN at the lower cutoff, 61 barriers moved by 0.10 eV (root mean square; 12% of their mean), and most where the defect rearranges the film widely. Nine more had saddles whose filled level lay over r²SCAN's conduction edge or within 0.3 eV of it, and at least four of those ionised. Even with their electrons kept at the defect, the nine fell by 25% on average (17% in HSE06 at those structures), and two by over 75%. We found no measured barrier or rate that is known to be this defect's, so these values are unchecked. Models of films' anneals and transistors' drift that were built on like calculations have missed their tests against measurements."], "members": [{"member": "In:Ga:Zn = 3:1:0, cooled at 10 K/ps", "note": "Over 6 of 8 sites, with a standard error of about 0.91. In r²SCAN the defect would probably ionise first at 1 of them, and the hop is shallow at 4 of them, where a larger cell would probably lower its barrier.", "HSE06": 5.3, "DD-PBE0": 5.2, "HISS": 3.6, "HSE06, relaxed": 5.2}, {"member": "In:Ga:Zn = 3:1:1, cooled at 10 K/ps", "note": "Over 5 of 8 sites, with a standard error of about 1.06.", "r²SCAN": 5.0, "HSE06": 4.3, "DD-PBE0": 4.1, "HISS": 2.2, "HSE06, relaxed": 4.2}, {"member": "In:Ga:Zn = 3:1:2, cooled at 10 K/ps", "note": "Over 6 of 7 sites, with a standard error of about 0.99. In r²SCAN the defect would probably ionise first at 1 of them, and the hop is shallow at 2 of them, where a larger cell would probably lower its barrier.", "HSE06": 4.6, "DD-PBE0": 4.5, "HISS": 3.4, "HSE06, relaxed": 4.6}], "agreement": {"margin": 1.49, "all methods": {"on_each_member's_sign": {"agree": 3, "disagree": 0}, "on_each_pair's_order": {"agree": 0, "disagree": 0, "too_close_to_tell": 3}}, "DD-PBE0 against HSE06": {"on_each_member's_sign": {"agree": 3, "disagree": 0}, "on_each_pair's_order": {"agree": 0, "disagree": 0, "too_close_to_tell": 3}, "mean_difference": -0.133, "mean_absolute_difference_as_percent_of_the_mean_size": 2.8, "mean_absolute_difference_in_changes_between_members_as_percent_of_their_mean_size": null}, "HISS against HSE06": {"on_each_member's_sign": {"agree": 3, "disagree": 0}, "on_each_pair's_order": {"agree": 0, "disagree": 0, "too_close_to_tell": 3}, "mean_difference": -1.67, "mean_absolute_difference_as_percent_of_the_mean_size": 35.2, "mean_absolute_difference_in_changes_between_members_as_percent_of_their_mean_size": null}, "HSE06, relaxed against HSE06": {"on_each_member's_sign": {"agree": 3, "disagree": 0}, "on_each_pair's_order": {"agree": 0, "disagree": 0, "too_close_to_tell": 3}, "mean_difference": -0.0667, "mean_absolute_difference_as_percent_of_the_mean_size": 1.4, "mean_absolute_difference_in_changes_between_members_as_percent_of_their_mean_size": null}}}]}